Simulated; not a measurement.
{"formula": "Au7Zn", "space_group": "Fm-3m", "property": "relaxed structure and formation energy", "method": {"name": "r²SCAN", "program": "dft", "known_error": "On alloys and other crystals with few anions or none in our tests, it missed measured formation enthalpies by 0.05 eV per atom and volumes by 1.5% on average. Its competing phases and elements may have used any of our builds. Put on one zero, their energies agreed within 0.13 meV per atom in nine of ten, but about one magnetic run in fifty ended in another state."}, "notes": ["A learned potential took the relaxation's first steps, and DFT finished it. No distortion of lower symmetry was looked for, except any that an order of spins or orbitals brings, so the crystal may be unstable against one.", "The values with spin–orbit coupling rest on a further run, with no atom moved. All the others leave it out.", "The hull is built from a list of measured and predicted phases of these elements, in the same method. Most of those were relaxed by a learned potential and then loosely by DFT, which in a few left the potential's cell as it was.", "In our tests the cohesive energies of 22 transition metals missed by 0.4 eV per atom on average, and a compound carries its elements' errors in proportion.", "The states at the Fermi level are averaged over about 0.1 eV.", "A label such as Au1 counts that element's sites, in the structure's order.", "The formation energy is relative to fcc Au and hcp Zn.", "Our list of phases has no other structure of this formula, so none was compared."], "structure": {"cell": {"a": 8.189}, "sites": [["Au", "4a", 0, 0, 0], ["Au", "24d", 0, 0.25, 0.25], ["Zn", "4b", 0.5, 0.5, 0.5]], "relaxed_in": "r²SCAN", "before_relaxation": {"source": "a calculated one from the Alexandria database", "space_group": "Fm-3m", "cell": {"a": 8.275}, "sites": [["Au", "4a", 0, 0, 0], ["Au", "24d", 0, 0.25, 0.25], ["Zn", "4b", 0.5, 0.5, 0.5]]}}, "values": {"formation_energy_eV_per_atom": -0.054, "energy_above_hull_meV_per_atom": 20, "cohesive_energy_eV_per_atom": 3.23, "band_gap_eV": 0.0, "states_at_fermi_level_per_eV_per_atom": 0.3, "unenhanced_sommerfeld_coefficient_mJ_per_K2_per_mol_of_atoms": 0.72, "density_g_per_cm3": 17.47, "volume_Å3_per_atom": 17.16, "magnetic_order": "none", "formation_energy_with_spin_orbit_eV_per_atom": -0.059, "band_gap_with_spin_orbit_eV": 0.0, "states_at_fermi_level_with_spin_orbit_per_eV_per_atom": 0.32, "dimensions_of_bonding": 3, "is_polar": false, "nearest_neighbours_Å": {"Au–Au": 2.9, "Au–Zn": 2.9}, "neighbours": {"Au1": "12 Au at 2.90 Å [cuboctahedron]", "Au2": "10 Au at 2.90 Å and 2 Zn at 2.90 Å [cuboctahedron]", "Zn": "12 Au at 2.90 Å [cuboctahedron]"}, "lowest_mixture_of_other_formulas": [{"formula": "Au3Zn", "space_group": "Cmce", "share_of_atoms": 0.5, "formation_energy_eV_per_atom": -0.149, "structure_is_from": "the Materials Project"}, {"formula": "Au", "share_of_atoms": 0.5}], "energy_above_that_mixture_meV_per_atom": 20}, "notes_on_the_results": {"notes": ["The relaxed crystal is itself among the listed phases, one from Alexandria.", "No lower state came from starting with parallel spins."]}, "run_times": {"relaxation_and_ground_state": ["The learned potential PET-MAD, first guess at the structure, which DFT may not use (8 atoms): 11 s on 4 vCPUs (Intel Xeon).", "r²SCAN single point, 5 runs (8 atoms): from 7 s (6×6×6 k-mesh, light settings) to 11 s (9×9×9 k-mesh) on 4 vCPUs (AMD EPYC), summing to 45 s.", "r²SCAN relaxation (8 atoms, 7×7×7 k-mesh, 5 steps): 12 s on 4 vCPUs (AMD EPYC).", "r²SCAN single point with band energies (8 atoms, 7×7×7 k-mesh, bands at 72 k-points): 13 s on 4 vCPUs (AMD EPYC).", "r²SCAN single point with density of states (8 atoms, 5×5×5 k-mesh, 10×10×10 k-mesh for the density of states): 11 s on 4 vCPUs (AMD EPYC).", "r²SCAN+SOC single point with density of states (8 atoms, 5×5×5 k-mesh, 10×10×10 k-mesh for the density of states): 10 s on 16 vCPUs (AMD EPYC).", "Together these used 8.8 vCPU-minutes."]}}